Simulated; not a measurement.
{"formula": "BaCa4Zn5", "space_group": "P4/mmm", "property": "optical response and colour of a metal", "method": {"name": "r²SCAN", "program": "dft", "known_error": "In our tests on 21 metals, its reflectance near 633 nm missed the measured one by 4 percentage points in the median, but by 19 to 28 in copper, TiN and AuAl₂, and in an earlier test by 38 in VN."}, "notes": ["The spectrum is that of independent particles, without local fields or spin–orbit coupling. The free electrons' damping isn't calculated, but taken as 0.1 eV. The transitions between bands are smeared by 0.1 eV, and their lifetimes, which would smooth peaks and dips, are left out.", "A reflectance is a flat surface's at normal incidence, and the colour is that of its mirror reflection in daylight. They and ε are means over polarisations. The film is free-standing and has that mean ε, and the sunlight is AM1.5G. The sphere is far smaller than the wavelength, and a value for a range is a mean over photon energy. The dip is the lowest clear local minimum from 390 to 750 nm, and its place is only rough.", "The lowest plasmon is taken as the first energy at which ε₁ rises through zero with an ε₂ under 2, or under 5 if that zero is sharp. The strongest peak of energy loss can lie far higher. Over 8 eV ε₁ often grazes zero, so the plasmon can be many eV wide, and another zero could have counted. Its energy hasn't been tested against measurement."], "structure": {"cell": {"a": 3.729, "c": 18.72}, "sites": [["Ba", "1a", 0, 0, 0], ["Ca", "2g", 0, 0, 0.2116], ["Ca", "2g", 0, 0, 0.4038], ["Zn", "1d", 0.5, 0.5, 0.5], ["Zn", "2h", 0.5, 0.5, 0.1225], ["Zn", "2h", 0.5, 0.5, 0.3063]], "relaxed_in": "r²SCAN", "starting_structure": "a calculated one from the Alexandria database"}, "values": {"unscreened_plasma_energy_of_free_electrons_eV": 4.73, "least_unscreened_plasma_energy_over_polarisations_eV": 3.5, "polarisation_of_plasmon_and_onset": "across c", "lowest_plasmon_eV": 9.33, "interband_onset_eV": null, "reflectance_percent": {"450 nm": 57, "550 nm": 59, "633 nm": 55, "650 nm": 57}, "permittivity_at_633_nm": {"ε1": -5.0, "ε2": 9.3}, "dip_in_reflectance": {"wavelength_nm": 610, "reflectance_percent": 54}, "interband_ε2": {"0.5 eV": 96, "0.75 eV": 37, "1 eV": 18, "1.25 eV": 9.9, "1.5 eV": 8.0, "2 eV": 9.5, "3 eV": 5.4, "5 eV": 3.6}, "plasmonic_quality_−ε1/ε2_at_633_nm": 0.53, "colour_CIELAB": {"L*": 80, "a*": -2, "b*": 0, "C*": 2}, "sunlight_absorbed_by_an_opaque_piece_percent": 31, "daylight_through_a_10_nm_film_percent": 39, "width_of_hyperbolic_range_eV": 0.0, "absorption_of_a_small_sphere_in_water_um2_per_um3": {"400 to 700 nm": 33, "700 to 1350 nm": 6.3}, "mean_interband_ε2_from_800_to_2500_nm": 27}, "ground_state": {"method": "r²SCAN", "program": "dft", "energy_above_hull_meV_per_atom": 43, "magnetic_order": "none"}, "notes_on_the_results": {"notes": ["The free electrons' plasma energy is 4.73 eV (5.2 across c and 3.5 along c). The plasmon is given for light polarised across c, where the crystal conducts best. With the transitions between bands, the lowest plasmon lies at 9.33 eV, where that polarisation's ε₁ rises through zero and ε₂, with the free electrons' part, is 0.68.", "Up to 8 eV, the mean ε₂ of the transitions between bands has local peaks of 11 at 2.1 eV and 2.3 at 7.3 eV. For light polarised across c, the ε₂ of the transitions between bands is already over 1 at 0.3 eV, the lowest energy that is looked at, so no onset is given. A clear window, in which it stays under 1 just above the plasmon, is looked for only where the plasmon lies under 5 eV.", "At 633 nm, depending on the polarisation, it reflects 54% across c and 57% along c, a contrast of 3 points.", "The absorption of a small sphere of it in water has no strong, clear peak between 0.5 and 5 eV, but rises to 141 μm² per μm³ by 5 eV. The sphere's plasmon needs ε₁ near −3.5 and a small ε₂."]}, "run_times": {"this_property": ["r²SCAN single point with independent-particle optics (10 atoms, 256 k-points, 128-point k-mesh for the optics, 158 bands, k·p interpolation between the k-points): 97 s on 4 vCPUs (AMD EPYC)."]}}